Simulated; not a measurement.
{"formula": "BaLa(BO3)2", "space_group": "C2/c", "property": "a calculation that gave no result", "of": {"calculation": "the phonons' Boltzmann equation", "settings": {"functional": "r2SCAN", "temperature": 300, "grain": 100}}, "method": {"name": "the phonons' Boltzmann equation, for the crystal as relaxed in r²SCAN", "program": "dft"}, "notes": ["The remaining notes are on the crystal's structure and ground state.", "r²SCAN can give a metal moments that are too large, or that the real one lacks, and can choose the wrong order."], "caution": "The crystal's structure or ground state is in some doubt; see the notes after the results.", "structure": {"cell": {"a": 8.68, "b": 10.184, "c": 7.107, "beta": 111.39}, "sites": [["Ba", "4e", 0, 0.1441, 0.25], ["La", "4e", 0, 0.5973, 0.25], ["B", "8f", 0.2466, 0.3814, 0.2698], ["O", "8f", 0.0952, 0.3853, 0.1147], ["O", "8f", 0.1691, 0.2338, 0.679], ["O", "8f", 0.1995, 0.0072, 0.6185]], "relaxed_in": "r²SCAN", "starting_structure": "a calculated one from the Alexandria database"}, "ground_state": {"method": "r²SCAN", "program": "dft", "energy_above_hull_meV_per_atom": 89, "magnetic_order": "ferromagnetic", "kind_of_order_is_decided_in_this_method": false}, "notes_on_the_results": {"notes": ["The conductivity isn't settled, since in 1 of the first 2 pairs of displaced supercells the electrons settled with other magnetic moments than the crystal's at rest. The supercells have other k-points and another smearing than the ground state, which can change a metal's moments too.", "The remaining notes are on the crystal's structure and ground state.", "The magnetic order is undecided, since a rougher run with opposed spins, which are slight within the atomic spheres, ended near or below parallel spins and wasn't followed up.", "The crystal's carriers and moments are those of holes in its anions' p bands. A functional without exact exchange spreads such holes too far, and so can a hybrid on the same symmetric structure. A real crystal would probably trap them, on single anions or in bonds between two, and not be a magnetic metal."]}, "run_times": {"this_calculation": ["Drawing of randomly displaced supercells: 2 s on 4 vCPUs (AMD EPYC).", "r²SCAN single point, 4 runs (spin-polarised): from 30 s (60 atoms, 3×3×3 k-mesh) to 67 s (100 atoms, 12 k-points) on 16 vCPUs (AMD EPYC), summing to 3.2 min.", "Together these used 52 vCPU-minutes."]}}